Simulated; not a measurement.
{"material": "amorphous SiO₂/largely crystalline HfO₂ with an oxide layer of 75% Li and 25% Na", "family": "dipole layers between amorphous silica and largely crystalline hafnia", "design": {"dopant": "Li", "codopant": "Na", "share": 25}, "added_cations_1e14_per_cm2": {"Li": 5.44, "Na": 1.81}, "method": "Learned potentials made this structure. NEP89 quenched the two films, and PET-MAD relaxed them, and then, with every mass set to 25 u, melted the middle of the stack at 5000 K, held it at 3200 K for 4.5 ps, cooled it to 1400 K in 9 ps and then to 100 K, and relaxed it. r²SCAN at 500 eV (PAW, Γ point, dipole correction) then relaxed it for up to 12 steps, towards 0.12 eV/Å. Atoms tagged 0 stayed where the potentials put them, and those tagged 2 moved as one body. The undoped stacks' and crystalline oxides' values were calculated beforehand in the DFT code, with the same PAW files. A threshold shift is the vacuum step of a blank, which is the same stack with a layer of HfO₂, less this stack's.", "check_against_measurements": "This method missed its check: for six elements, differences between mean shifts were 0.32 V off, where 0.25 was allowed and predicting no change gives 0.44. That supports a large change's direction, and not its size. The other quantities are unchecked. No measured shift was compared for Li. No measured shift was compared for Na.", "limits": "There is no silicon channel, gate metal or fixed charge, and the layer was put at the interface by hand. The potentials have no explicit long-range electrostatics. PET-MAD's energies favour large dipoles more than r²SCAN's do, so it probably exaggerates differences between layers. The slab's free faces can set its gap. The melt's height is fixed by an assumed volume for each oxide, which the added thickness mostly repeats.", "note": "This is one small glass. Its step scatters from glass to glass by 0.6 to 1.2 V, depending on the layer, so only the mean of many is a prediction. A state's shares are as the DFT code divides it among the atoms, and another division would give other shares.", "zero_of_the_shifts": "The blank only adds HfO₂ to HfO₂, which should shift nothing, yet its vacuum step lies 0.26 ± 0.05 V from that of the stack with no layer, for an unknown cause. So the zero of these shifts is unsure by about that much, and those from the blank were mostly more negative than the measured ones.", "threshold_shift_of_all_cells_V": {"mean": -1.028, "standard_error": 0.078, "cells": 127, "mean_from_the_stack_with_no_layer": -0.762}, "r2SCAN": {"vacuum_step_hafnia_less_silica_eV": 0.074, "slab_gap_eV": 3.054, "highest_filled_state_shares": {"O": 0.94, "Si": 0.0, "Hf": 0.05, "Li": 0.01, "Na": 0.0}, "lowest_empty_state_shares": {"O": 0.55, "Si": 0.41, "Hf": 0.0, "Li": 0.02, "Na": 0.01}, "threshold_shift_V": -1.979, "largest_force_left_eV_per_angstrom": 0.118, "dopants": {"Li": {"effective_coordination_number": 2.96, "oxygen_bond_angstrom": 1.98, "share_of_its_oxygens_on_Si": 0.44, "share_of_its_oxygens_on_Hf": 0.83}, "Na": {"effective_coordination_number": 3.8, "oxygen_bond_angstrom": 2.331, "share_of_its_oxygens_on_Si": 0.88, "share_of_its_oxygens_on_Hf": 0.5}}, "Si_O_Si_bridges": 41, "oxygens_on_one_Si": 13, "O_O_bonds": 0}, "structure_from_the_learned_potentials": {"cell_angstrom": [10.5, 10.5, 28.0], "elements": "O O O O O Si O Si O O O O Si O Si O Si O Si O O O O Si O Si Si Si O Si O O O Si O Si Si O Si Si O O Si O O Si O Si O O O O O O O Si Si O O O O Si O O O O O O Si O O Si O Hf O O O O Hf Hf O O Hf O O Hf O O Hf O Hf O O O O O Hf O Hf O O O O O O O Hf O O O Hf Hf Hf O O Hf O Hf Hf O O O Hf Hf Hf O O O O O O Hf Hf Hf O O Hf O O O O O O Hf Li O Li O O Li Na Na Li O Li Li", "tags": "000101110101011001100000000101101110000000101101110011000101111110111101122221211211221121212222121122221221211221121212221111222112111211111212111111111111", "positions_angstrom": [[1.98, 3.914, 8.067], [7.871, 2.614, 8.184], [5.545, 5.747, 6.688], [4.518, 7.905, 10.128], [4.013, 0.08, 6.108], [9.327, 0.584, 13.312], [3.652, 5.39, 10.224], [9.208, 5.861, 13.469], [9.98, 6.447, 5.307], [6.634, 3.502, 12.736], [4.756, 4.007, 8.456], [6.384, 1.007, 11.834], [0.583, 4.335, 8.796], [6.772, 9.412, 10.281], [3.737, 6.758, 11.007], [0.914, 9.46, 9.046], [7.845, 2.907, 6.569], [1.51, 9.971, 18.448], [2.136, 10.381, 9.558], [8.814, 4.104, 6.048], [8.344, 1.584, 5.734], [6.611, 7.559, 8.366], [1.002, 4.284, 5.653], [5.262, 9.753, 6.724], [1.362, 9.98, 6.532], [8.335, 0.04, 6.256], [10.143, 5.045, 6.147], [6.668, 1.967, 13.162], [5.351, 8.254, 6.101], [3.784, 5.104, 15.272], [0.197, 1.119, 12.584], [2.798, 0.661, 8.36], [7.995, 5.628, 12.349], [7.524, 0.121, 11.056], [8.153, 1.653, 13.708], [9.176, 7.733, 5.945], [5.084, 4.227, 6.887], [10.095, 8.07, 7.242], [2.203, 3.553, 6.478], [0.196, 9.522, 7.597], [6.27, 3.27, 6.319], [4.989, 9.603, 8.312], [3.918, 2.247, 14.448], [9.394, 0.018, 7.511], [8.484, 1.042, 10.102], [4.649, 4.107, 10.07], [2.123, 1.965, 6.174], [0.532, 6.35, 11.076], [8.534, 10.079, 12.21], [6.097, 4.789, 10.565], [6.756, 10.362, 6.596], [8.835, 9.25, 5.327], [2.106, 7.083, 11.324], [3.699, 1.824, 16.014], [10.26, 2.956, 8.969], [2.582, 0.539, 6.761], [6.294, 7.138, 6.818], [2.445, 0.087, 11.039], [7.734, 7.048, 6.137], [0.129, 5.876, 12.624], [8.405, 3.574, 10.701], [7.29, 4.397, 11.561], [3.5, 4.46, 16.727], [10.056, 7.339, 10.413], [9.905, 10.353, 14.584], [10.331, 5.324, 7.749], [4.145, 2.823, 10.818], [0.835, 4.959, 10.252], [8.766, 2.544, 9.512], [2.877, 1.558, 13.425], [3.7, 4.014, 6.07], [5.758, 8.575, 9.326], [5.464, 1.686, 14.206], [1.853, 7.377, 21.166], [5.35, 0.694, 22.693], [0.102, 1.008, 20.867], [5.349, 3.501, 22.631], [2.076, 2.368, 18.948], [8.853, 2.127, 21.161], [1.994, 0.974, 17.282], [6.998, 2.426, 16.95], [1.85, 0.694, 22.688], [3.467, 4.01, 18.669], [3.857, 0.099, 17.922], [5.354, 8.754, 22.639], [5.354, 7.378, 21.17], [5.268, 5.014, 18.727], [5.205, 5.888, 15.372], [3.603, 10.043, 22.265], [10.02, 4.839, 17.226], [0.104, 10.045, 22.263], [7.219, 7.618, 16.884], [3.602, 1.009, 20.873], [8.853, 5.942, 22.691], [5.348, 5.941, 22.693], [7.106, 8.786, 20.688], [1.577, 10.371, 13.867], [0.102, 6.261, 20.871], [5.391, 1.255, 17.188], [6.482, 10.22, 17.394], [1.851, 5.941, 22.686], [3.602, 6.261, 20.871], [1.849, 3.502, 22.626], [7.102, 6.262, 20.878], [0.854, 8.546, 13.346], [3.596, 3.531, 20.676], [0.1, 4.79, 22.255], [0.362, 2.205, 16.992], [0.102, 8.782, 20.685], [5.428, 7.882, 18.995], [0.237, 3.559, 18.51], [3.598, 4.791, 22.257], [5.351, 2.127, 21.164], [7.354, 5.192, 17.292], [9.254, 4.809, 14.697], [7.104, 10.044, 22.269], [1.726, 10.325, 15.757], [1.851, 2.126, 21.157], [7.364, 8.854, 18.505], [1.856, 8.752, 22.634], [8.851, 3.503, 22.63], [0.097, 3.532, 20.672], [8.877, 6.234, 16.343], [2.541, 7.502, 13.483], [0.0, 8.599, 18.484], [3.866, 3.844, 14.228], [7.1, 3.535, 20.678], [7.102, 1.012, 20.879], [8.854, 8.754, 22.643], [8.853, 7.469, 19.087], [1.768, 4.916, 18.768], [7.1, 4.792, 22.262], [5.558, 6.476, 17.319], [3.414, 8.738, 18.556], [5.249, 2.389, 18.899], [8.857, 0.695, 22.69], [7.019, 3.655, 18.487], [8.831, 2.718, 18.997], [3.292, 9.228, 13.779], [9.042, 9.976, 18.309], [1.797, 7.569, 19.064], [3.611, 8.785, 20.683], [10.323, 7.613, 16.728], [8.854, 7.38, 21.171], [1.682, 2.284, 12.099], [8.77, 7.161, 14.356], [9.996, 3.484, 15.756], [4.283, 6.812, 12.506], [3.728, 7.406, 17.154], [10.025, 8.529, 14.877], [10.403, 9.218, 11.315], [6.29, 6.99, 13.671], [1.845, 6.334, 17.412], [2.555, 6.078, 14.87], [4.078, 1.216, 11.636], [8.761, 1.198, 17.558]]}, "structure_after_r2SCAN": {"cell_angstrom": [10.5, 10.5, 28.0], "elements": "O O O O O Si O Si O O O O Si O Si O Si O Si O O O O Si O Si Si Si O Si O O O Si O Si Si O Si Si O O Si O O Si O Si O O O O O O O Si Si O O O O Si O O O O O O Si O O Si O Hf O O O O Hf Hf O O Hf O O Hf O O Hf O Hf O O O O O Hf O Hf O O O O O O O Hf O O O Hf Hf Hf O O Hf O Hf Hf O O O Hf Hf Hf O O O O O O Hf Hf Hf O O Hf O O O O O O Hf Li O Li O O Li Na Na Li O Li Li", "tags": "000101110101011001100000000101101110000000101101110011000101111110111101122221211211221121212222121122221221211221121212221111222112111211111212111111111111", "positions_angstrom": [[1.98, 3.914, 8.067], [7.871, 2.614, 8.184], [5.545, 5.747, 6.688], [4.528, 7.899, 10.106], [4.013, 0.08, 6.108], [9.376, 0.602, 13.282], [3.659, 5.386, 10.231], [9.238, 5.892, 13.448], [9.98, 6.447, 5.307], [6.655, 3.517, 12.717], [4.756, 4.007, 8.456], [6.425, 1.019, 11.812], [0.583, 4.335, 8.796], [6.79, 9.417, 10.271], [3.752, 6.761, 10.998], [0.914, 9.46, 9.046], [7.845, 2.907, 6.569], [1.658, 10.058, 18.418], [2.138, 10.38, 9.561], [8.814, 4.104, 6.048], [8.344, 1.584, 5.734], [6.611, 7.559, 8.366], [1.002, 4.284, 5.653], [5.262, 9.753, 6.724], [1.362, 9.98, 6.532], [8.335, 0.04, 6.256], [10.143, 5.045, 6.147], [6.712, 1.984, 13.133], [5.351, 8.254, 6.101], [3.935, 5.168, 15.24], [0.237, 1.126, 12.537], [2.798, 0.661, 8.36], [8.024, 5.642, 12.326], [7.556, 0.12, 11.046], [8.203, 1.676, 13.657], [9.176, 7.733, 5.945], [5.084, 4.227, 6.887], [10.095, 8.07, 7.242], [2.203, 3.553, 6.478], [0.196, 9.522, 7.597], [6.27, 3.27, 6.319], [4.989, 9.603, 8.312], [3.986, 2.304, 14.432], [9.394, 0.018, 7.511], [8.513, 1.029, 10.076], [4.665, 4.11, 10.072], [2.123, 1.965, 6.174], [0.559, 6.359, 11.06], [8.571, 10.081, 12.194], [6.11, 4.803, 10.551], [6.756, 10.362, 6.596], [8.835, 9.25, 5.327], [2.126, 7.094, 11.312], [3.785, 1.908, 16.0], [10.26, 2.956, 8.969], [2.582, 0.539, 6.761], [6.294, 7.138, 6.818], [2.477, 0.076, 11.035], [7.734, 7.048, 6.137], [0.153, 5.893, 12.597], [8.405, 3.571, 10.688], [7.305, 4.416, 11.548], [3.705, 4.528, 16.703], [10.084, 7.334, 10.372], [9.948, 10.381, 14.558], [10.331, 5.324, 7.749], [4.17, 2.818, 10.808], [0.858, 4.964, 10.24], [8.772, 2.538, 9.509], [2.917, 1.621, 13.427], [3.7, 4.014, 6.07], [5.766, 8.58, 9.324], [5.512, 1.692, 14.175], [2.01, 7.482, 21.14], [5.508, 0.799, 22.667], [0.26, 1.113, 20.841], [5.507, 3.606, 22.605], [2.226, 2.463, 18.916], [9.011, 2.232, 21.135], [2.127, 1.065, 17.27], [7.132, 2.52, 16.911], [2.008, 0.8, 22.662], [3.622, 4.099, 18.649], [3.996, 0.195, 17.892], [5.512, 8.86, 22.613], [5.511, 7.483, 21.144], [5.418, 5.109, 18.72], [5.337, 5.983, 15.323], [3.761, 10.148, 22.239], [10.139, 4.927, 17.203], [0.262, 10.15, 22.237], [7.351, 7.71, 16.86], [3.76, 1.114, 20.847], [9.01, 6.047, 22.665], [5.505, 6.046, 22.667], [7.264, 8.891, 20.662], [1.636, 10.407, 13.857], [0.26, 6.366, 20.845], [5.528, 1.35, 17.156], [6.617, 10.331, 17.422], [2.009, 6.046, 22.66], [3.76, 6.366, 20.845], [2.006, 3.607, 22.6], [7.259, 6.367, 20.852], [0.915, 8.562, 13.354], [3.753, 3.636, 20.65], [0.257, 4.896, 22.229], [0.497, 2.308, 16.966], [0.26, 8.887, 20.659], [5.578, 7.959, 18.964], [0.386, 3.658, 18.482], [3.756, 4.896, 22.231], [5.509, 2.232, 21.138], [7.477, 5.275, 17.262], [9.319, 4.856, 14.679], [7.261, 10.149, 22.243], [1.796, 10.44, 15.731], [2.009, 2.231, 21.131], [7.513, 8.939, 18.486], [2.013, 8.858, 22.608], [9.009, 3.608, 22.604], [0.255, 3.637, 20.646], [8.989, 6.317, 16.326], [2.611, 7.543, 13.482], [0.148, 8.684, 18.45], [3.98, 3.9, 14.196], [7.258, 3.64, 20.652], [7.26, 1.117, 20.853], [9.012, 8.859, 22.617], [9.006, 7.556, 19.056], [1.933, 5.01, 18.708], [7.258, 4.897, 22.236], [5.692, 6.559, 17.296], [3.564, 8.836, 18.534], [5.414, 2.473, 18.87], [9.015, 0.8, 22.664], [7.163, 3.736, 18.458], [8.982, 2.814, 18.966], [3.351, 9.279, 13.75], [9.193, 10.057, 18.273], [1.95, 7.663, 19.028], [3.769, 8.89, 20.657], [10.438, 7.704, 16.682], [9.011, 7.486, 21.145], [1.708, 2.316, 12.099], [8.807, 7.209, 14.307], [10.106, 3.577, 15.756], [4.322, 6.843, 12.484], [3.873, 7.517, 17.116], [10.07, 8.57, 14.868], [10.446, 9.18, 11.345], [6.373, 7.106, 13.651], [2.027, 6.454, 17.383], [2.673, 6.12, 14.863], [4.107, 1.218, 11.637], [8.93, 1.303, 17.528]]}, "run_times": ["melt and quench of 2 cells with the learned potential PET-MAD, 64 runs (156 atoms): 2,222 to 4,991 s each on 4 vCPUs (AMD EPYC, Intel Xeon).", "r²SCAN relaxation, 127 runs (156 atoms): 95 to 758 s each on 16 vCPUs (AMD EPYC, Intel Xeon).", "HSE06 single point, 4 runs (156 atoms): 324 to 595 s each on 16 vCPUs (AMD EPYC, Intel Xeon)."]}